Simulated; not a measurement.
{"formula": "K3HSe2O8", "space_group": "C2/c", "property": "band gap", "method": {"name": "HSE06, without phonons or spin–orbit coupling, but for the values that name the coupling", "program": "dft"}, "structure": {"cell": {"a": 14.928, "b": 5.904, "c": 10.088, "beta": 103.78}, "sites": [["K", "4e", 0, 0.2391, 0.25], ["K", "8f", 0.1947, 0.2662, 0.6518], ["H", "4a", 0, 0, 0], ["Se", "8f", 0.1166, 0.2293, 0.9612], ["O", "8f", 0.0015, 0.1739, 0.9364], ["O", "8f", 0.1287, 0.4624, 0.8808], ["O", "8f", 0.155, 0.2506, 0.1267], ["O", "8f", 0.1592, 0.0082, 0.9001]], "relaxed_in": "r²SCAN", "starting_structure": "a measured one from the Crystallography Open Database"}, "values": {"band_gap_eV": 5.92, "gap_type": "direct", "valence_top_at": "Γ", "conduction_bottom_at": "Γ", "least_direct_gap_eV": 5.92, "band_gap_with_spin_orbit_eV": 5.92}, "ground_state": {"method": "r²SCAN", "program": "dft", "energy_above_hull_meV_per_atom": 0, "band_gap_eV": 4.65, "magnetic_order": "none"}, "notes_on_the_results": {"notes": ["Spin–orbit coupling doesn't change the gap in r²SCAN on this structure, and so is taken not to change HSE06's."], "on_the_method": {"known_error": "In our tests on crystals other than halides to which it gave 4 to 6 eV, HSE06 missed 14 measured band gaps by 0.4 eV on average, nearly always too narrow, and 28 edges of absorption by as much, either way."}}, "run_times": {"this_property": ["HSE06 single point with band energies (28 atoms, 15 k-points, bands at 5 k-points): 40 s on 16 vCPUs (Intel Xeon).", "r²SCAN+SOC single point with band energies (28 atoms, 24 k-points, with a search for the band edges over many further k-points): 33 s on 16 vCPUs (AMD EPYC).", "Together these used 19 vCPU-minutes.", "Of these, the runs added for a study of the band edges with spin–orbit coupling (methods run: r²SCAN+SOC) used 8.8 vCPU-minutes.", "A calculation may also rest on runs that weren't added for it."]}}